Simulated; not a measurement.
{"formula": "SrCaS6", "space_group": "C2", "property": "lattice thermal conductivity", "of": {"temperature_K": 300}, "method": {"name": "harmonic phonons by finite displacements in r²SCAN", "program": "Our DFT code for the forces and phonopy 4.13 for the interpolation, with our own scripts for the force constants and sums", "known_error": "In our tests of r²SCAN, 11 of 136 crystals with a measured structure had an imaginary mode, and in 7 crystals whose lowest mode was at 20i to 73i cm⁻¹, VASP's lay within 9 cm⁻¹ of it."}, "notes": ["Wavevectors q are in the reciprocal axes of the conventional cell.", "The remaining notes are on the crystal's structure and ground state.", "The gap in r²SCAN is typically 20 to 30% too narrow, by our tests."], "caution": "Some of these results are doubtful; see the notes after them.", "values": {"conductivity_W_per_m_K": null}, "structure": {"cell": {"a": 7.881, "b": 7.075, "c": 6.838, "beta": 90.7}, "sites": [["Sr", "2a", 0, 0, 0], ["Ca", "2b", 0, 0.495, 0.5], ["S", "2a", 0, 0.456, 0], ["S", "2b", 0, 0.9697, 0.5], ["S", "4c", 0.1583, 0.6331, 0.8441], ["S", "4c", 0.1751, 0.1493, 0.6342]], "relaxed_in": "r²SCAN", "starting_structure": "a calculated one from the Open Quantum Materials Database"}, "ground_state": {"method": "r²SCAN", "program": "our DFT code", "energy_above_hull_meV_per_atom": 66, "magnetic_order": "none"}, "notes_on_the_results": {"notes": ["No conductivity was calculated, since the Boltzmann equation needs every phonon to be real.", "There are imaginary modes at 1 of the 6 wavevectors that were calculated. The lowest calculated mode is 31i cm⁻¹ at the zone-boundary point q = (1, 0, 0). It has 94% of its kinetic energy on S, and moves the atoms mostly along c. S moves furthest. So the crystal would distort at 0 K, unless zero-point motion prevents it. Heat can make such a structure stable, which harmonic phonons can't show."]}, "run_times": {"this_property": ["Our DFT code, r²SCAN single point, 29 runs (8 atoms, 128 k-points): 15 to 19 s each on 4 vCPUs (AMD EPYC), summing to 8.4 min.", "Our DFT code, r²SCAN single point, 88 runs (16 atoms, 64 k-points): 8 to 18 s each on 16 vCPUs, summing to 17 min.", "Our DFT code, r²SCAN DFPT permittivity and Born charges with their ground state (8 atoms, 128 k-points, further k-points of its own for the field's response): 22 s on 16 vCPUs (AMD EPYC).", "phonopy, phonon spectrum and thermal properties from given force constants (8 atoms): 2 s on 4 vCPUs (Intel Xeon).", "phonopy, phonon density of states from given force constants (8 atoms): 2 s on 4 vCPUs (Intel Xeon).", "Together these used 5.3 vCPU-hours."]}}